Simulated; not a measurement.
{"formula": "SrRh2Cu", "space_group": "R3m", "property": "Bader charges", "method": {"name": "r²SCAN, with Bader's analysis of the density", "program": "our DFT code", "known_error": "In our tests on over 100 crystals, our DFT code's and VASP's mean charges of an element differed by 0.01 e in the median, and by about 0.3 e at most, in perchlorates, where our DFT code's match a calculation with all the electrons."}, "notes": ["A Bader charge is not an oxidation state: in a salt it's usually smaller, and in an alloy it also counts how the atoms share the space.", "Our own script averages the atoms' charges, and gives any maximum of the density on a bond between two like atoms of a non-metal or metalloid to those atoms.", "Electrons between the atoms, as in an electride, count as an atom's unless the density has a maximum there.", "The remaining notes are on the crystal's structure and ground state.", "r²SCAN can give a metal moments that are too large, or that the real one lacks, and can choose the wrong order."], "caution": "The crystal's structure or ground state is in some doubt; see the notes after the results.", "structure": {"cell": {"a": 4.319, "c": 15.652}, "sites": [["Sr", "3a", 0, 0, 0], ["Rh", "3a", 0, 0, 0.188], ["Rh", "3a", 0, 0, 0.5119], ["Cu", "3a", 0, 0, 0.8112]], "relaxed_in": "r²SCAN", "starting_structure": "a calculated one from the Alexandria database"}, "values": {"mean_charges_e": {"Sr": 1.41, "Rh": -0.61, "Cu": -0.19}, "mean_basin_volumes_Å3": {"Sr": 20.3, "Rh": 23.3, "Cu": 17.3}}, "ground_state": {"method": "r²SCAN", "program": "our DFT code", "energy_above_hull_meV_per_atom": 57, "magnetic_order": "ferromagnetic", "kind_of_order_is_decided_in_this_method": false}, "notes_on_the_results": {"notes": ["The remaining notes are on the crystal's structure and ground state.", "The magnetic order is undecided, since the lowest states are too close to rank with confidence.", "The ground state leaves out spin–orbit coupling, which is strong on Rh, and can change or remove the moments, and with them the order and any gap."]}, "run_times": {"this_property": ["Our DFT code, r²SCAN single point with Bader charges (4 atoms, 3,200 k-points, spin-polarised): 43 s on 16 vCPUs (AMD EPYC)."]}}